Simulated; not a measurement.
{"formula": "NbRhP", "space_group": "Pnma", "property": "Bader charges", "method": {"name": "r²SCAN, with Bader's analysis of the density", "program": "our DFT code", "known_error": "In our tests on over 100 crystals, our DFT code's and VASP's mean charges of an element differed by 0.01 e in the median, and by about 0.3 e at most, in perchlorates, where our DFT code's match a calculation with all the electrons."}, "notes": ["A Bader charge is not an oxidation state: in a salt it's usually smaller, and in an alloy it also counts how the atoms share the space.", "Our own script averages the atoms' charges, and gives any maximum of the density on a bond between two like atoms of a non-metal or metalloid to those atoms.", "Electrons between the atoms, as in an electride, count as an atom's unless the density has a maximum there."], "structure": {"cell": {"a": 6.351, "b": 3.744, "c": 7.155}, "sites": [["Nb", "4c", 0.0303, 0.25, 0.1666], ["Rh", "4c", 0.1482, 0.25, 0.5612], ["P", "4c", 0.2653, 0.25, 0.8741]], "relaxed_in": "r²SCAN", "starting_structure": "a calculated one from the Materials Project"}, "values": {"mean_charges_e": {"Nb": 1.29, "Rh": -0.49, "P": -0.81}, "mean_basin_volumes_Å3": {"Nb": 13.2, "Rh": 15.0, "P": 14.3}}, "ground_state": {"method": "r²SCAN", "program": "our DFT code", "energy_above_hull_meV_per_atom": 0, "magnetic_order": "none"}, "run_times": {"this_property": ["Our DFT code, r²SCAN single point with Bader charges (12 atoms, 540 k-points): 10 s on 16 vCPUs (AMD EPYC)."]}}